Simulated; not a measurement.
{"property": "XPS core-level shifts at a defect", "host": "bixbyite In₂O₃", "formula": "In2O3", "space_group": "Ia-3", "defect": "Mo on a site of In next to N on a site of O", "symbol": "Mo_In–N_O(+2)", "charge": 2, "series": ["Core-level shifts of N in bixbyite In₂O₃", "Core-level shifts of Mo in bixbyite In₂O₃", "Core-level shifts of the host's atoms around a guest on a site of In next to N on a site of O in bixbyite In₂O₃"], "method": "Every value is calculated by DFT, and not measured, in the plane-wave PAW program VASP 6.6.1. The cell has 160 sites, on a lattice from r²SCAN in our DFT code, with one mean-value k-point, a cutoff of 410 eV and the PAW files In_d, Mo_sv, N and O. The start is the lowest state of this charge in an earlier search of many sites, shapes and spins, in r²SCAN and HSE06. Its relaxation is in the meta-GGA r²SCAN, as a closed shell. That state's bonds, charges and core levels are used to choose at most three atoms, within 5.5 Å of the defect. On that structure, r²SCAN, the screened hybrid HSE06 and the GGA PBEsol give each one's binding energy as the difference of two total energies (ΔSCF), without and with a whole core hole. Its electron leaves the cell, the valence electrons relax, and the atoms and the other core electrons are held. The hole has no spin, and there is no spin–orbit coupling. Such an energy holds a constant of the PAW file, so only its shift is given, from a reference in the same supercell. Our own code aligns each cell with the perfect one by its far atoms' core levels, and takes out the potential of a charged defect's images, as Kumagai and Oba's point charges (Phys. Rev. B 89, 195205) in the crystal's calculated static permittivity. Bader charges are from critic2, with the smooth valence density summed in the whole density's basins, so they can differ from all-electron ones. The warm-ups start from neutral atoms' density, which in a charged cell draws a harmless warning from VASP's mixer (BRMIX).", "definitions": "A positive shift is to a higher binding energy. It's that between two peaks of one sample, with one Fermi level, in the limit of few defects. A defect that moves the Fermi level also moves all the peaks together, which isn't counted. A charged defect's own potential is counted, with no screening by free carriers or by a nearby defect of the other sign. The initial-state part is from the Kohn–Sham core level in the ground state, and the screening part is the rest, which is negative where the electrons screen the hole better than at the reference. The final state is the one that an SCF with a closed shell reached, and there are no satellites, widths or intensities. Few atoms lie beside a dilute defect, so a shift doesn't show that its peak could be seen. A small v is a vacancy.", "lab_check": "This method missed its lab check, whose mark was a mean miss of 25%. On 36 shifts of a host's atom with one or two known bonds changed, r²SCAN's mean miss was 0.63 eV, or 56% of the measured shifts' mean size (59% in HSE06 and 52% in PBEsol). Of the 34 that were measured at 0.3 eV or more, it gave 33 the right sign and 1 almost no shift, but it gave the smaller shift of Si–H in silicon the wrong sign. All are lines of O, C, Si, Ge or As, so no metal's line was checked, and none was measured at a lone defect in a bulk crystal. They are of the same bond at a surface, at an interface or in a film, where its strain, screening and charge differ. Our shift was too large in 13 of the 14 where our defect was charged (mostly O–H), and too small in 15 of the 22 where it was neutral. On 6 shifts between two forms of a guest, mostly in heavily doped or implanted samples, r²SCAN's mean miss was 2.55 eV (89%), with every sign right. Most of that miss is from two shifts in SiO₂ between forms of opposite charge, which it made about 2.5 times too large.", "known_error": "In our tests in r²SCAN, a cell about twice as large moved 35 shifts at 16 charged defects by a mean 0.02 eV (1.5% of their mean size) and at most 0.08, and 12 shifts at 6 neutral ones by a mean 0.04 eV (6%) and at most 0.15, at a deep defect in silicon. A cutoff of 600 eV with harder PAW files for the light elements moved 20 shifts by a mean 0.01 eV (0.7%). Like atoms' core levels in the perfect cells differ by up to 0.04 eV, and mostly by under 0.01, so a shift of under 0.1 eV means little. Searching 61 defects again, with three times the random moves, found a lower state at 7 of their 183 stable charges (4%).", "notes": ["In our test on one pair of gas molecules, the frozen core of this PAW file for Mo made the Mo 3d shift 7% larger than all-electron ΔSCF's in PySCF."], "lines": [{"line": "N 1s", "atom": "N1", "which": "the defect's own N", "neighbours_in_r²SCAN": "1 Mo at 1.75 Å and 3 In at 2.36 to 2.45 Å", "Bader_charge_in_r²SCAN_e": -1.22, "against": "the line of N_O(-1) in the same crystal", "shift_eV": {"r²SCAN": 2.64, "HSE06": 2.79, "PBEsol": 2.34}, "agreement_between_methods": "The three methods agree on the sign. They span 0.45 eV, or 17% of their mean size.", "parts_in_r²SCAN_eV": {"initial_state": 2.58, "screening": 0.06}, "alignment_and_images_included_in_r²SCAN_eV": 0.84, "reference_sites_in_r²SCAN": [{"neighbours": "4 In at 2.09 to 2.16 Å", "Bader_charge_e": -1.5}]}, {"line": "Mo 3d", "atom": "Mo2", "which": "the defect's own Mo", "neighbours_in_r²SCAN": "1 N at 1.75 Å and 5 O at 1.90 to 2.35 Å", "Bader_charge_in_r²SCAN_e": 2.59, "against": "the line of Mo_In(+3) in the same crystal", "note": "With the hole in the reference the lowest empty level lies only 0.15 eV in r²SCAN and 0.17 eV in PBEsol above the highest filled one, at this k-point, and the far atoms feel only part of the charge that they do of a hole in the perfect crystal (71% in r²SCAN and 72% in PBEsol). So some charge may have fallen towards that hole, or another final state may lie close by, and this shift is less sure.", "shift_eV": {"r²SCAN": -1.22, "HSE06": -1.45, "PBEsol": -1.12}, "agreement_between_methods": "The three methods agree on the sign. They span 0.33 eV, or 26% of their mean size.", "parts_in_r²SCAN_eV": {"initial_state": -1.36, "screening": 0.14}, "alignment_and_images_included_in_r²SCAN_eV": -0.29, "reference_sites_in_r²SCAN": [{"neighbours": "6 O at 1.85 to 2.17 Å", "Bader_charge_e": 2.78}]}, {"line": "O 1s", "atom": "O3", "which": "the O whose bonds the defect changes most, or one of several such, which is on or near a site of its own, 1.9 Å from the nearest part of the defect", "neighbours_in_r²SCAN": "1 Mo at 1.90 Å and 3 In at 2.30 to 2.42 Å", "Bader_charge_in_r²SCAN_e": -1.17, "against": "the line of O in the perfect crystal", "shift_eV": {"r²SCAN": 1.31, "HSE06": 1.35, "PBEsol": 1.22}, "agreement_between_methods": "The three methods agree on the sign. They span 0.13 eV, or 10% of their mean size.", "parts_in_r²SCAN_eV": {"initial_state": 1.58, "screening": -0.27}, "alignment_and_images_included_in_r²SCAN_eV": 0.55, "reference_sites_in_r²SCAN": [{"neighbours": "4 In at 2.13 to 2.23 Å", "Bader_charge_e": -1.29}]}], "structure_in_r²SCAN": {"shape": "One N lies on a 4-fold site of O, with 1 Mo at 1.75 Å, 3 In at 2.36 to 2.45 Å and 7 O at 2.64 to 3.01 Å. One Mo lies on a 6-fold site of In, with 1 N at 1.75 Å and 5 O at 1.90 to 2.35 Å. Those two atoms are 1.75 Å apart. The site of In that holds Mo is of kind 2 of 2, which has 6 O at 2.13 to 2.23 Å in the perfect crystal.", "largest_force_eV_per_Å": 0.04, "triplet_above_the_closed_shell_at_this_structure_and_k_point_eV": 2.34, "nearest_and_most_shifted_atoms": {"columns": "atom, x, y and z (Å from the defect's middle), Bader charge (e), and initial-state shift (eV; In 3d, Mo 3d, N 1s and O 1s) from its own site in the perfect crystal, or for one of the defect's own atoms from its reference", "rows": ["N1 0.646 0.403 -0.436 -1.22 +2.58", "Mo2 -0.646 -0.402 0.436 +2.59 -1.36", "O3 -1.348 -1.593 -0.871 -1.17 +1.58", "O4 0.601 -1.361 1.532 -1.19 +1.47", "O5 -1.335 0.745 1.810 -1.18 +1.50", "O6 -2.010 0.951 -0.698 -1.27 +0.84", "O7 -2.008 -1.860 1.679 -1.28 +0.55", "In8 2.130 2.135 0.165 +1.92 +0.68", "In9 2.108 -0.451 -2.080 +1.92 +0.76", "In10 -0.496 1.791 -2.102 +1.92 +0.83", "O11 0.665 3.223 -1.078 -1.27 +0.76", "O12 3.471 0.907 -1.083 -1.27 +0.66", "O13 1.094 0.978 -3.345 -1.27 +0.73", "O14 3.037 0.963 1.689 -1.28 +0.62", "O15 3.034 -1.859 -0.710 -1.28 +0.63", "O16 0.639 -1.777 -3.007 -1.27 +0.68", "In17 -3.040 -0.390 -2.059 +1.93 +0.84", "In18 -3.021 -0.502 3.010 +1.93 +0.78", "In19 -0.413 -3.332 -2.058 +1.93 +0.80"]}, "references": {"Mo_In(+3)": "One Mo lies on a 6-fold site of In, with 6 O at 1.85 to 2.17 Å. The site of In that holds Mo is of kind 2 of 2, which has 6 O at 2.13 to 2.23 Å in the perfect crystal.", "N_O(-1)": "One N lies on a 4-fold site of O, with 4 In at 2.09 to 2.16 Å."}, "primitive_cell_Å": ["5.0785 5.0785 5.0785", "5.0785 -5.0785 -5.0785", "-5.0785 5.0785 -5.0785"], "supercell_matrix": [[-1, 1, 0], [-1, -1, -2], [-1, -2, -1]], "nearest_image_Å": 14.4}, "run_times": ["r²SCAN relaxation in VASP, with core levels and a triplet's single point, 3 runs (160 atoms): 1,202 to 1,389 s each on 16 vCPUs (AMD EPYC, Intel Xeon).", "r²SCAN relaxation of the perfect cell in VASP, with core levels and Bader charges (160 atoms): 545 s on 16 vCPUs (AMD EPYC).", "r²SCAN single point in VASP, and its Bader charges in critic2, 4 runs (160 atoms): 562 to 965 s each on 16 vCPUs (AMD EPYC).", "r²SCAN single points without a core hole and with each, in VASP, from a semilocal warm-up, 4 runs (160 atoms): 1,398 to 1,779 s each on 16 vCPUs (AMD EPYC, Intel Xeon).", "HSE06 single point without a core hole, in VASP, from a semilocal warm-up, 4 runs (160 atoms): 1,427 to 2,248 s each on 16 vCPUs (AMD EPYC, Intel Xeon).", "HSE06 single point with a core hole, in VASP, from a semilocal warm-up, 6 runs (160 atoms): 2,052 to 4,252 s each on 16 vCPUs (AMD EPYC).", "PBEsol single points without a core hole and with each, in VASP, from a semilocal warm-up, 4 runs (160 atoms): 307 to 943 s each on 16 vCPUs (AMD EPYC, Intel Xeon).", "PBEsol single point without a core hole, in VASP, from a semilocal warm-up (160 atoms): 215 s on 16 vCPUs (AMD EPYC)."]}